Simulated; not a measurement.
{"formula": "TaRhGa", "space_group": "P-6m2", "property": "orbital make-up of the electronic states", "method": {"name": "r²SCAN, with Löwdin's projections of the states", "program": "our DFT code", "known_error": "In our tests on 61 crystals, our DFT code and VASP agreed within 0.05 eV on a centre and 1 point on a share nine times in ten, but another choice of orbitals often changes a share by 10 to 60% of itself, and typically moves a centre by 0.1 eV, or by 0.3 for an early metal's d and 0.7 for a metal's p."}, "notes": ["Our DFT code projects the states on free atoms' orbitals, made orthogonal by Löwdin's method, and our own script averages over energy, so counts and shares are approximate.", "A shell's centre is the mean energy of the middle 80% of its filled states, over all its element's atoms, and its marks are the means around their 10% and 90% points. Its count includes its share of the bonds, so a formally empty shell has one too.", "Energies are from the Fermi level, and states are counted down to −12 eV, or −17 for Ta 5d, Ga 4s and Ga 4p. A shell may have gaps between its marks, so its centre is a mean and needn't be a level. Weight in a distant band can pull a mark far out, and the centre too.", "Densities of states are of both spins, and are converged to about 5%, except beside narrow peaks and in dips. Those at the Fermi level are averaged over about 0.1 eV, so beside a steep edge they take in its tail.", "The rest of the states lies in shells that aren't named, such as most elements' outer s, or in no orbital, as between the atoms. Most metals' empty p shells aren't projected on, so their neighbours' counts and shares take in part of that weight.", "These states are calculated without spin–orbit coupling, which would split Ta 5d."], "caution": "The crystal's structure or ground state is in some doubt; see the notes after the results.", "values": {"filled_shells": {"Ta 5d": {"electrons_per_atom": 3.9, "centre_eV": -2.55, "lower_mark_eV": -5.8, "upper_mark_eV": -0.5}, "Rh 4d": {"electrons_per_atom": 8.2, "centre_eV": -3.04, "lower_mark_eV": -4.9, "upper_mark_eV": -1.3}, "Ga 4s": {"electrons_per_atom": 1.1, "centre_eV": -7.26, "lower_mark_eV": -9.5, "upper_mark_eV": -2.1}, "Ga 4p": {"electrons_per_atom": 2.4, "centre_eV": -3.56, "lower_mark_eV": -7.1, "upper_mark_eV": -0.8}}, "states_at_the_fermi_level_per_eV_per_atom": 0.39, "mean_states_per_eV_per_atom_in_ranges_from_the_fermi_level": {"−1.5 to 0 eV": 0.71, "−0.3 to 0 eV": 0.43, "0 to 0.3 eV": 0.39, "0 to 1.5 eV": 0.49}, "shares_at_the_fermi_level_percent": {"Ta 5d": 52, "Rh 4d": 26, "Ga 4p": 15, "Ga 4s": 1, "the rest": 5}, "states_at_the_fermi_level_per_eV_per_atom_of_its_element": {"Ta 5d": 0.61, "Rh 4d": 0.3, "Ga 4s": 0.016, "Ga 4p": 0.17}}, "structure": {"cell": {"a": 4.315, "c": 2.823}, "sites": [["Ta", "1a", 0, 0, 0], ["Rh", "1d", "1/3", "2/3", 0.5], ["Ga", "1f", "2/3", "1/3", 0.5]], "relaxed_in": "r²SCAN", "starting_structure": "a calculated one from the Alexandria database"}, "ground_state": {"method": "r²SCAN", "program": "our DFT code", "energy_above_hull_meV_per_atom": 60, "magnetic_order": "none"}, "notes_on_the_results": {"notes": ["Within 1.5 eV of the Fermi level the density of states, per eV and atom and averaged over about 0.1 eV, is highest (1.23) at the lower end of that range. Within 1.5 eV of the Fermi level it is lowest (0.29) at +0.70 eV.", "The remaining notes are on the crystal's structure and ground state.", "Another structure of this formula, one from OQMD in space group P-62m, lies 32 meV per atom below the crystal."]}, "run_times": {"this_property": ["Our DFT code, r²SCAN single point with density of states (3 atoms, 1,300 k-points, 7,452-point k-mesh for the density of states): 24 s on 4 vCPUs (Intel Xeon)."]}}